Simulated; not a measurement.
{"formula": "LiCuVO4", "space_group": "Imma", "property": "magnetic ground state among collinear orders", "method": {"name": "r²SCAN+U (U = 3 eV on Cu and 1 eV on V)", "program": "dft", "known_error": "It can choose the wrong order, or give one to a crystal that really has none, and on three antiferromagnets of divalent Cu in our tests, r²SCAN with a U made the strongest coupling 1.3 to 1.9 times the measured one. Its competing phases and elements may have used one too. Put on one zero, their energies agreed within 0.13 meV per atom in nine of ten, but about one magnetic run in fifty ended in another state."}, "notes": ["The moments are spins alone, and a site's is that within a sphere whose radius is about 0.4 of its atom's shortest bond.", "A label such as O2 counts that element's sites, in the structure's order.", "In our tests on ten oxides and oxychlorides of divalent Cu, the gap in r²SCAN with a U missed measured ones by 0.4 eV on average, and was from 1.0 too narrow to 0.4 too wide."], "caution": "Some of these results are doubtful; see the notes after them.", "values": {"magnetic_order": "antiferromagnetic", "kind_of_order_is_decided_in_this_method": true, "net_moment_μB_per_formula_unit": 0.0, "site_moments_μB": {"Cu": [0.71, -0.71], "O2": [0.11, -0.11, 0.0]}, "list_of_orders": [{"order": "the ground state's order (spins opposed in half of the Cu–Cu pairs at 2.88 Å, half at 5.20 Å and none at 5.65 Å)", "energy_meV_per_magnetic_atom": -1.2}, {"order": "spins opposed in half of the Cu–Cu pairs at 2.88 Å, half at 5.20 Å and all at 5.65 Å", "energy_meV_per_magnetic_atom": -0.9}, {"order": "parallel spins", "energy_meV_per_magnetic_atom": 0}, {"order": "spins opposed in none of the Cu–Cu pairs at 2.88 Å, all at 5.20 Å and none at 5.65 Å", "energy_meV_per_magnetic_atom": 0.1}, {"order": "spins opposed in all of the Cu–Cu pairs at 2.88 Å, half at 5.20 Å and all at 5.65 Å", "energy_meV_per_magnetic_atom": 7.2}]}, "measured": ["The measured magnetic order of its Cu atoms is antiferromagnetic, in an incommensurate planar spiral, by neutron diffraction, at low temperature (quoted by Büttgen et al., arXiv:0912.4376, 2009).", "The measured ordered moment of its Cu atoms is 0.31 μB, by neutron diffraction, on a single crystal (quoted by Büttgen et al., arXiv:cond-mat/0701083, 2007).", "A real order can be non-collinear, or repeat over a longer distance than any of the few arrangements that are calculated.", "An ordered moment that is measured by neutrons includes the orbital part, and in an antiferromagnet is lowered by zero-point fluctuations of the spins, while a calculated one is the spin within a sphere.", "Measured: saturation moment per atom 0.1643 μB (single crystal, in a saturating field, along c, 1.3 K, pulsed-field magnetisation)."], "structure": {"cell": {"a": 5.647, "b": 5.76, "c": 8.74}, "sites": [["Li", "4c", 0.25, 0.25, 0.25], ["Cu", "4a", 0, 0, 0], ["V", "4e", 0, 0.25, 0.6167], ["O", "8h", 0, 0.0142, 0.7273], ["O", "8i", 0.2378, 0.25, -0.0008]], "relaxed_in": "r²SCAN+U (U = 3 eV on Cu and 1 eV on V)", "starting_structure": "a measured one from the Crystallography Open Database"}, "ground_state": {"method": "r²SCAN+U", "program": "dft", "energy_above_hull_meV_per_atom": 1}, "notes_on_the_results": {"notes": ["By their coarse meshes of k-points, the list's energies can be several meV off.", "Learned potentials relaxed some other structures of this formula and put them higher, and DFT didn't calculate them, so one may still be lower.", "Spins are opposed in half of the Cu–Cu pairs at 2.88 Å. The spins form (011) layers 2.4 Å apart, two up and two down.", "This is the lowest state found from nine collinear starts. The list's distances and energies, per Cu, are from rougher runs with fewer k-points, on the structure relaxed from parallel spins. With the full k-points, and relaxed only where that promised a gain, this state lies 1.2 meV per Cu below parallel spins. Relaxing this order promised next to no gain, so its structure is the one to which the parallel start relaxed. The list leaves out further states, from +0.1 up.", "The electrons with a U may settle in several states, and this is the lowest that a search found in this cell."]}}